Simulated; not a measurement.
{"formula": "FeRh4Zn2Ga", "space_group": "P4/mmm", "property": "magnetocrystalline anisotropy and orbital moments", "method": {"name": "r²SCAN with spin–orbit coupling, in the projected form, by second variation, summed by tetrahedra", "program": "dft", "known_error": "On 20 ferromagnetic metals in our tests, given their measured structures and orders, it had the measured easy direction for 16 and the anisotropy constant within a factor of two for 10, but another order can reverse its sign. r²SCAN has no unique form for spins that can tilt. On 60 random magnets with small cells, in the DFT code but with smearing, older PAW data and coarser k-meshes, the spin–orbit part in its multicollinear form, which we trust less, differed from the projected form's by a median of 21%, and had the other sign for 6. In the projected form, second variation came within 10% of self-consistent runs for 56 of the 58 of those that had both."}, "notes": ["The anisotropy is for 0 K, and includes the dipolar energy. We haven't tested the orbital moments against measurements.", "The remaining notes are on the crystal's structure and ground state.", "r²SCAN puts the magnetic metals Cr, Fe and Co too low in energy beside many of their compounds, so one that has been made can seem unstable, most of all where that element is among its competing phases.", "r²SCAN can give a metal moments that are too large, or that the real one lacks, and can choose the wrong order."], "values": {"anisotropy_constant_MJ_per_m3": -0.62, "anisotropy_energy_meV_per_magnetic_atom": -0.41, "easy_plane_at_right_angles_to": "c", "direction_is_clear_of_the_k_point_error": true, "field_that_turns_it_out_of_the_plane_T": 3.1, "spin_magnetisation_T": 0.51, "orbital_moments_μB": {"spins along c": {"Fe": 0.062, "Rh": 0.014}, "spins along a": {"Fe": 0.054, "Rh": 0.016}}}, "structure": {"cell": {"a": 4.22, "c": 5.978}, "sites": [["Fe", "1a", 0, 0, 0], ["Rh", "4i", 0, 0.5, 0.251], ["Zn", "1b", 0, 0, 0.5], ["Zn", "1c", 0.5, 0.5, 0], ["Ga", "1d", 0.5, 0.5, 0.5]], "relaxed_in": "r²SCAN", "starting_structure": "a calculated one from the Open Quantum Materials Database"}, "ground_state": {"method": "r²SCAN", "program": "dft", "energy_above_hull_meV_per_atom": 12, "magnetic_order": "ferromagnetic"}, "notes_on_the_results": {"notes": ["Spin–orbit coupling is added to the collinear state by second variation. In r²SCAN the spin moments within atomic spheres are Fe 3.46, Rh 0.35 μB. The magnetic atoms are taken to be those of Fe.", "The spins lie in the plane at right angles to c. Along c they cost 0.41 meV per magnetic atom more, so K = −0.62 MJ/m³, to within about 0.02 from the k-points and how they are summed.", "In meV per magnetic atom, the energy along a less that along c is made of −0.395 from spin–orbit coupling in second variation with smearing, −0.003 from removing the smearing and −0.016 from the dipolar fields between the atoms (without a sample's shape). Half the change in each element's spin–orbit energy is Fe +0.140, Rh −0.538, Zn +0.021, Ga +0.007. That splits what two elements cause together equally between them, and would add up to the first part if second order were exact.", "Orbital moments are means over a site's atoms, projected on orthogonalised (Löwdin) atomic orbitals, in second variation, and positive where parallel to the atom's spin.", "As a magnet it has no easy axis, and so no magnetic hardness.", "The dipolar part is summed over the spin density of the run without spin–orbit coupling. It leaves out each atom's field on itself, taking an atom to be all the points that lie nearest to it.", "In its projected form, r²SCAN sees the spin density only along the direction that is being tested, so a tilt of the spins away from that direction has no exchange field.", "The finest k-mesh has 15,309 points. The directions' energies are summed on it by tetrahedra, which have no smearing but converge more slowly with the k-mesh. The density, the spin and orbital moments and the elements' shares have a Gaussian smearing of 0.1 eV. The PAW data and the cutoff, of 561 eV, are the defaults of the DFT code."]}, "run_times": {"this_property": ["r²SCAN single point (8 atoms, 567 k-points, spin-polarised): 21 s on 4 vCPUs (Intel Xeon).", "NumPy and SciPy, dipolar sum over the spin density: 4 s on 4 vCPUs (Intel Xeon).", "r²SCAN single point with force-theorem magnetic anisotropy, continued from the converged state, 2 runs (8 atoms, 567 k-points, spin-polarised): 3.2 min (4,536-point k-mesh for the non-self-consistent bands) and 7.5 min (15,309-point k-mesh for the non-self-consistent bands) on 4 vCPUs (Intel Xeon).", "Together these used 44 vCPU-minutes."]}}